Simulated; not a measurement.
{"formula": "CrRhAs2", "space_group": "Pmn2_1", "property": "magnetic moments under pressure", "method": {"name": "r²SCAN, from cells of slightly less and more volume with the shape and atoms relaxed, at 0 K", "program": "dft", "known_error": "In our tests of r²SCAN on three strongly magnetic metals, the net moment's fall with pressure was within 12% of the measured one in two of them, but three times too small in YFe₂, and in 29 crystals whose d ln m/d ln V was 1 or more, another meta-GGA found no magnetic order in half, and typically differed by a factor of two in the rest."}, "notes": ["The remaining notes are on the crystal's structure and ground state.", "r²SCAN puts the magnetic metals Cr, Fe and Co too low in energy beside many of their compounds, so one that has been made can seem unstable, most of all where that element is among its competing phases.", "r²SCAN can give a metal moments that are too large, or that the real one lacks, and can choose the wrong order."], "structure": {"cell": {"a": 3.664, "b": 5.596, "c": 6.152}, "sites": [["Cr", "2a", 0, 0.2417, 0], ["Rh", "2a", 0, 0.7462, 0.0967], ["As", "2a", 0, 0.0605, 0.3795], ["As", "2a", 0, 0.5458, 0.7143]], "relaxed_in": "r²SCAN", "starting_structure": "a calculated one from the Open Quantum Materials Database"}, "values": {"log_moment_slope_with_log_volume": 1.08, "hydrostatic_bulk_modulus_GPa": 130}, "ground_state": {"method": "r²SCAN", "program": "dft", "energy_above_hull_meV_per_atom": 28, "magnetic_order": "ferromagnetic"}, "notes_on_the_results": {"notes": ["With 2% less and more volume (steps of 0.02 in ln V), and the shape and atoms relaxed, in the same magnetic order, the pressure changes by +2.73 and −2.45 GPa, which is a bulk modulus of 130 GPa. Each 1% of volume changes a by 0.38%, b by 0.27% and c by 0.35%.", "The integral of the spin density's size, which is 0.90 μB per atom, changes by −2.14% when squeezed and by +2.18% when stretched, so d ln m/d ln V is 1.08. The net moment changes by −0.024 and +0.027 μB per formula unit."]}, "run_times": {"this_property": ["r²SCAN relaxation in a fixed cell, 8 runs (8 atoms, 672 k-points, spin-polarised): from 30 s (2 steps) to 63 s (4 steps) on 16 vCPUs, summing to 6.0 min."]}}